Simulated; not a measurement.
{"formula": "SrLaAuS3", "space_group": "P2_1/m", "property": "relaxed structure and formation energy", "method": {"name": "r²SCAN+rVV10", "program": "dft"}, "notes": ["DFT took every step of the relaxation. No distortion of lower symmetry was looked for, except any that an order of spins or orbitals brings, so the crystal may be unstable against one.", "The values with spin–orbit coupling rest on a further run, with no atom moved. All the others leave it out.", "The hull is built from a list of measured and predicted phases of these elements, in the same method. Most of those were relaxed by a learned potential and then loosely by DFT, which in a few left the potential's cell as it was.", "In our tests the cohesive energies of 22 transition metals missed by 0.4 eV per atom on average, and a compound carries its elements' errors in proportion.", "A label such as S1 counts that element's sites, in the structure's order.", "Our list of phases has no other structure of this formula, so none was compared."], "caution": "Some of these results are doubtful; see the notes after them.", "structure": {"cell": {"a": 7.694, "b": 4.092, "c": 9.774, "beta": 103.49}, "sites": [["Sr", "2e", 0.278, 0.25, 0.3054], ["La", "2e", 0.7134, 0.25, 0.1519], ["Au", "2e", 0.1191, 0.25, 0.5868], ["S", "2e", 0.0182, 0.25, 0.814], ["S", "2e", 0.5584, 0.25, 0.8557], ["S", "2e", 0.702, 0.25, 0.4529]], "relaxed_in": "r²SCAN+rVV10", "before_relaxation": {"source": "a calculated one from the Open Quantum Materials Database", "space_group": "P2_1/m", "cell": {"a": 8.057, "b": 4.102, "c": 9.565, "beta": 102.79}, "sites": [["Sr", "2e", 0.2287, 0.25, 0.2773], ["La", "2e", 0.6922, 0.25, 0.1612], ["Au", "2e", 0.1119, 0.25, 0.589], ["S", "2e", 0.055, 0.25, 0.8389], ["S", "2e", 0.5692, 0.25, 0.852], ["S", "2e", 0.7245, 0.25, 0.471]]}}, "values": {"formation_energy_eV_per_atom": -1.802, "energy_above_hull_meV_per_atom": 120, "cohesive_energy_eV_per_atom": 5.0, "band_gap_eV": 0.51, "gap_is_direct": true, "least_direct_gap_eV": 0.51, "density_g_per_cm3": 5.77, "volume_Å3_per_atom": 24.94, "magnetic_order": "none", "formation_energy_with_spin_orbit_eV_per_atom": -1.798, "band_gap_with_spin_orbit_eV": 0.46, "least_direct_gap_with_spin_orbit_eV": 0.46, "dimensions_of_bonding": 3, "is_polar": false, "nearest_neighbours_Å": {"Au–S": 2.52, "La–S": 2.86, "Sr–S": 3.03}, "neighbours": {"Sr": "7 S at 3.03 to 3.24 Å and 1 Au at 3.26 Å", "La": "6 S at 2.86 to 2.96 Å and 2 Au at 3.29 Å [LaS₆ octahedron, angles 81 to 104°]", "Au": "4 S (1 at 2.52, 2 at 2.55 and 1 at 3.17 Å), 2 Au at 3.00 Å, 1 Sr at 3.26 Å and 2 La at 3.29 Å [1 more S at 3.77 Å]", "S1": "1 Au at 2.52 Å, 2 La at 2.87 Å and 2 Sr at 3.08 Å", "S2": "3 La (1 at 2.86 and 2 at 2.91 Å) and 2 Sr at 3.03 Å", "S3": "3 Au (2 at 2.55 and 1 at 3.17 Å, the nearest two 107° apart), 1 La at 2.96 Å and 3 Sr (2 at 3.10 and 1 at 3.24 Å)"}, "shortest_distances_of_other_pairs_Å": {"Sr–La": 3.98}, "lowest_mixture_of_other_formulas": [{"formula": "LaS2", "space_group": "Pnma", "share_of_atoms": 0.5, "formation_energy_eV_per_atom": -2.184, "structure_is_from": "the Materials Project"}, {"formula": "SrS", "space_group": "Fm-3m", "share_of_atoms": 0.333, "formation_energy_eV_per_atom": -2.489, "structure_is_from": "the Materials Project"}, {"formula": "Au", "share_of_atoms": 0.167}], "energy_above_that_mixture_meV_per_atom": 120}, "notes_on_the_results": {"notes": ["With a gap as narrow as this crystal's, r²SCAN+rVV10 can put the wrong valley lowest, as it does in Ge.", "The crystal's relaxation moved far from the starting structure.", "Through its 7 S, Sr shares faces with 2 Sr and 1 La, edges with 2 Sr, 1 La and 3 Au, and corners with 8 La and 5 Au. Through its 6 S, La shares a face with 1 Sr, edges with 1 Sr, 4 La and 2 Au, and corners with 8 Sr and 1 Au. Through its 4 S, Au shares edges with 3 Sr, 2 La and 2 Au, and corners with 5 Sr, 1 La and 2 Au (Au–S–Au 107°).", "Started from a learned potential's guess instead, DFT relaxes the crystal into another form, which isn't clearly lower.", "The formation energy is relative to fcc Sr (ferromagnetic in r²SCAN+rVV10, unlike the real metal; the moments lower that metal by about 8 meV per Sr atom), double hcp La, fcc Au and orthorhombic S₈.", "No moments survive from a start with parallel spins.", "The band gap is direct, at Γ.", "At its size, the gap in r²SCAN+rVV10 is typically 20 to 40% too narrow, by our tests, and can be under half the real one."], "on_the_method": {"known_error": "On compounds with a large volume per atom in our tests, it missed measured formation enthalpies by 0.06 eV per atom and volumes by 1.7% on average. Its competing phases and elements may have used any of our builds. Put on one zero, their energies agreed within 0.13 meV per atom in nine of ten, but about one magnetic run in fifty ended in another state."}}, "run_times": {"relaxation_and_ground_state": ["The learned potential PET-MAD, first guess at the structure, which DFT may not use (12 atoms): 14 s on 4 vCPUs (AMD EPYC).", "r²SCAN+rVV10 single point, 3 runs (12 atoms): from 15 s (48 k-points) to 24 s (36 k-points, spin-polarised) on 4 vCPUs (AMD EPYC), summing to 59 s.", "r²SCAN+rVV10 single point, 5 runs (12 atoms): from 7 s (140 k-points) to 10 s (144 k-points) on 16 vCPUs (AMD EPYC), summing to 43 s.", "r²SCAN+rVV10 relaxation, 3 runs (12 atoms): from 10 s (30 k-points, 7 steps) to 19 s (140 k-points, 8 steps) on 16 vCPUs (AMD EPYC), summing to 42 s.", "r²SCAN+rVV10 single point with band energies (12 atoms, 80 k-points, bands at 141 k-points): 17 s on 16 vCPUs (AMD EPYC).", "r²SCAN+rVV10 single point with band energies (12 atoms, 80 k-points, bands at 5 k-points): 19 s on 4 vCPUs (AMD EPYC).", "r²SCAN+rVV10+SOC single point with band energies (12 atoms, 48 k-points, bands at 12 k-points): 17 s on 16 vCPUs (AMD EPYC).", "Together these used 38 vCPU-minutes."]}}